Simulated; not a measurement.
{"formula": "Ba2YCu3O7", "space_group": "Pmmm", "property": "the elastic constants, and the bulk, shear and Young's moduli", "method": {"name": "small strains, starting from the crystal as relaxed in vdW-DF2", "program": "VASP 6.6.1", "run_in": "vdW-DF2", "as_run": ["VASP strained the relaxed crystal, in vdW-DF2."], "by_quantity": ["bulk modulus: vdW-DF2, Hill's mean"], "in_general": "The cell is strained slightly along each independent direction, its atoms are relaxed, and the elastic constants are read from the stresses, in the ground state's own method and magnetic order. The moduli are Hill's means for a dense polycrystal at 0 K. They say how a perfect crystal gives at first, and nothing of when it yields or breaks. Our DFT code, VASP or ABINIT gives the forces and stresses, and our own scripts fit the constants to them. Outside our DFT code they also relax the atoms, and they correct VASP's stress for its cutoff."}, "notes": ["VASP strained the relaxed crystal, in vdW-DF2."], "values": {"bulk_modulus_in_GPa": 96, "shear_modulus_in_GPa": 48, "Young's_modulus_in_GPa": 123}, "structure": {"cell": {"a": 3.888, "b": 4.018, "c": 12.108}, "sites": [["Ba", "2q", 0, 0, 0.3194], ["Y", "1a", 0, 0, 0], ["Cu", "1h", 0.5, 0.5, 0.5], ["Cu", "2t", 0.5, 0.5, 0.1458], ["O", "1d", 0.5, 0, 0.5], ["O", "2r", 0, 0.5, 0.1174], ["O", "2s", 0.5, 0, 0.1206], ["O", "2t", 0.5, 0.5, 0.3418]], "relaxed_in": "vdW-DF2", "starting_structure": "a measured one from the Crystallography Open Database"}, "notes_on_the_results": {"notes": ["Elastic constants in GPa (atoms relaxed under strains of about 2%, x along a and y in the plane of a and b): C₁₁ = 188, C₁₂ = 105, C₁₃ = 50.9, C₂₂ = 193, C₂₃ = 51.7, C₃₃ = 120, C₄₄ = 43.1, C₅₅ = 34.8, C₆₆ = 74.6.", "A polycrystal, by Hill's mean: bulk modulus 96.5 GPa, shear modulus 48.0 GPa, Young's modulus 123 GPa, Poisson's ratio 0.29."]}, "run_times": {"this_calculation": ["The learned potential PET-OMat, finite-difference Hessian to precondition DFT's relaxation, 6 runs (13 atoms): 10 to 11 s each on 4 vCPUs (AMD EPYC), summing to 65 s.", "VASP, vdW-DF2 relaxation in a fixed cell for the elastic constants, 6 runs (13 atoms, 1,050 k-points): from 25 min (3 steps) to 1.8 h (4 steps) on 16 vCPUs (AMD EPYC), summing to 6.9 h.", "Together these used 111 vCPU-hours."]}}